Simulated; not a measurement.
{"formula": "Sr2YMoO6", "space_group": "P2_1/c", "property": "electric field gradients and quadrupole couplings", "method": {"name": "r²SCAN+U (U = 2.7 eV on Mo)", "program": "dft", "known_error": "In our tests on 74 crystals, none a known magnet or with a U, 83 quadrupole couplings lay typically 10% from the measured ones, but small ones can be far off, and in four salts with nearly degenerate d orbitals Fe's Mössbauer splittings were mostly 1.6 to 3 times too large."}, "notes": ["The gradients are for atoms at rest. Vzz is the tensor's principal value of largest size. A coupling is the size of eQVzz/h, for the isotope's tabulated quadrupole moment Q (Stone, IAEA, INDC(NDS)-0833, 2021). A site's number counts its element's sites in the structure's order.", "The gradients are those of the magnetic state, whose order, uneven filling of the orbitals or slight distortion can give a site a gradient or an asymmetry that the structure's symmetry forbids. Where it makes a site's atoms differ, the largest is given. An NQR line leaves out the hyperfine field of that order, which would split it.", "The remaining notes are on the crystal's structure and ground state.", "The gap in r²SCAN+U may be too narrow, but a U on Mo or W can also open a gap in a crystal that is really a metal.", "r²SCAN+U can choose the wrong magnetic order, or give one to a crystal that really has none.", "A U can give moments to a compound with one d electron that really has none, as it does the metal SrVO₃, and VO₂, whose ions really pair."], "caution": "Some of these results are doubtful; see the notes after them.", "structure": {"cell": {"a": 5.769, "b": 5.834, "c": 10.036, "beta": 124.49}, "sites": [["Sr", "4e", 0.2569, 0.0378, 0.7522], ["Y", "2a", 0, 0, 0], ["Mo", "2d", 0.5, 0, 0.5], ["O", "4e", 0.1888, 0.021, 0.2637], ["O", "4e", 0.2647, 0.6875, 0.035], ["O", "4e", 0.3481, 0.219, 0.0414]], "relaxed_in": "r²SCAN+U (U = 2.7 eV on Mo)", "starting_structure": "a calculated one from the Alexandria database"}, "values": {"sites": {"Sr": {"Vzz_1e21_V_per_m2": -4.99, "asymmetry": 0.39, "isotope": "87Sr", "quadrupole_coupling_size_MHz": 36.8, "highest_NQR_line_MHz": 6.06}, "Y": {"Vzz_1e21_V_per_m2": 5.37, "asymmetry": 0.32}, "Mo": {"Vzz_1e21_V_per_m2": 9.03, "asymmetry": 0.24, "isotope": "95Mo", "quadrupole_coupling_size_MHz": 4.8, "highest_NQR_line_MHz": 1.43}, "O1": {"Vzz_1e21_V_per_m2": -2.28, "asymmetry": 0.99, "isotope": "17O", "quadrupole_coupling_size_MHz": 1.41, "highest_NQR_line_MHz": 0.375}, "O2": {"Vzz_1e21_V_per_m2": -0.74, "asymmetry": 0.81, "Vzz_axis": "at 80° to its shortest bond (to Mo)", "isotope": "17O", "quadrupole_coupling_size_MHz": 0.458, "highest_NQR_line_MHz": 0.125}, "O3": {"Vzz_1e21_V_per_m2": -2.82, "asymmetry": 0.48, "Vzz_axis": "at 85° to its shortest bond (to Mo)", "isotope": "17O", "quadrupole_coupling_size_MHz": 1.75, "highest_NQR_line_MHz": 0.503}}}, "ground_state": {"method": "r²SCAN+U", "program": "dft", "energy_above_hull_meV_per_atom": 0, "magnetic_order": "ferromagnetic"}, "notes_on_the_results": {"notes": ["By Löwdin's projections, O1's p orbital along the axis of Vzz holds 1.71 electrons, and the two across it 1.64 each on average; O2's p orbital along the axis of Vzz holds 1.66 electrons, and the two across it 1.64 each on average; O3's p orbital along the axis of Vzz holds 1.72 electrons, and the two across it 1.64 each on average. These counts move charge from anions to cations, so they compare only between sites with like neighbours, and to about 0.03 electron. In our tests an imbalance of under 0.2 electron followed the gradient poorly.", "Where the asymmetry is near 1, Vzz's sign and axis say little.", "The remaining notes are on the crystal's structure and ground state.", "The electrons with a U may settle in several states, and this is the lowest that a search found in this cell."]}, "run_times": {"this_property": ["r²SCAN+U single point with electric field gradients (20 atoms, 192 k-points, spin-polarised): 55 s on 16 vCPUs (AMD EPYC).", "r²SCAN+U single point (20 atoms, 192 k-points, spin-polarised): 65 s on 16 vCPUs (AMD EPYC).", "Together these used 32 vCPU-minutes."]}}